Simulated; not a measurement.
{"formula": "Zr5Ga3", "space_group": "P6_3/mcm", "property": "phonon-limited electrical resistivity", "method": {"name": "An attempt at harmonic phonons and their coupling to each spin's electrons by linear response in PBEsol, without spin–orbit coupling", "program": "dft", "known_error": "It leaves out magnons and disorder of the spins, and in our tests it gave 0.24 to 0.79 times the measured resistivities of seven magnets that are ordered at 300 K, and Fe's current a polarisation of 21%, against 77% measured in a film (arXiv:2412.20531)."}, "notes": ["It's in PBEsol since the DFT code's linear response in r²SCAN doesn't take magnets."], "caution": "The crystal's structure or ground state is in some doubt; see the notes after the results.", "structure": {"cell": {"a": 8.091, "c": 5.768}, "sites": [["Zr", "4d", "1/3", "2/3", 0], ["Zr", "6g", 0.2429, 0, 0.25], ["Ga", "6g", 0.6079, 0, 0.25]], "relaxed_in": "r²SCAN", "starting_structure": "a calculated one from the Materials Project"}, "values": {"resistivity_300K_microohm_cm": null}, "ground_state": {"method": "r²SCAN", "program": "dft", "energy_above_hull_meV_per_atom": 4, "magnetic_order": "ferromagnetic"}, "notes_on_the_results": {"notes": ["No value is given. PBEsol loses its moments, so the response would be of another state than the ground state's. Either state may be the real one.", "The remaining notes are on the crystal's structure and ground state.", "Learned potentials relaxed some other structures of this formula and put them higher, and DFT didn't calculate them, so one may still be lower.", "DFT often gives a metal weak moments that the real one lacks, so this one's may not be real."]}, "run_times": {"this_property": ["PBEsol single point, 3 runs (16 atoms): from 16 s (36 k-points, spin-polarised) to 41 s (324 k-points, spin-polarised) on 4 vCPUs (AMD EPYC), summing to 86 s.", "PBEsol relaxation (16 atoms, 175 k-points, 6 steps): 11 s on 16 vCPUs (AMD EPYC).", "Together these used 8.7 vCPU-minutes."]}}